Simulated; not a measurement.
{"property": "capture of carriers at a defect's level", "host": "α-Al₂O₃", "formula": "Al2O3", "space_group": "R-3c", "defect": "F on a site of O next to La on a site of Al", "symbol": "F_O–La_Al", "level": "(+2/+1)", "series": ["Capture at the levels of F_O–La_Al in α-Al₂O₃", "Capture at the (+2/+1) level of F_O in α-Al₂O₃, alone and with a neighbouring defect", "Capture at the (+2/+1) level of La_Al in α-Al₂O₃, alone and with a neighbouring defect"], "method": "Every value is calculated by DFT, and not measured, in our plane-wave PAW DFT code. Each is under its method's name: the screened hybrid HSE06; DD-r²SCAN, which is r²SCAN with a share of 1/ε∞ = 0.322 of unscreened exact exchange; the middle-range hybrid HISS; or plain r²SCAN, whose gap is too narrow. The cell has 190 sites, on r²SCAN's lattice, with one mean-value k-point and smooth cutoffs centred on 510 eV (HSE06 and HISS) and 570 eV (DD-r²SCAN and r²SCAN). Each charge's start came from a search of many sites, shapes and spins in r²SCAN and HSE06, on an earlier build. HSE06 relaxed those starts. To find two states that a downhill path joins, one charge's structure is then given the other charge and relaxed. Each method relaxed both states at those spins, and followed each along the line through the minima, with closed shells kept unpolarised. Lower electronic states were searched for at both minima's structures, and not at the other points. The points take a looser SCF tolerance than the default, which moved a test's energy by under 0.2 meV. Where the carrier leaves its orbital on the defect, the difference of the two curves is extended as a straight line. Levels have Kumagai and Oba's correction (Phys. Rev. B 89, 195205), and count from that method's own band edges. The ions beyond the cell are added, as a second vibration that a point charge displaces, to the relaxation energies, Huang–Rhys factors, light, barriers and cross-sections. Cross-sections follow Alkauskas, Yan and Van de Walle (Phys. Rev. B 90, 075202), on each method's anharmonic curves. All take HSE06's electron–phonon coupling with the bands within 26 meV of the edge, uncorrected for the cell's charge, and a point charge's Sommerfeld factor at HSE06's harmonic mean mass. That analysis is by our own code. There is no spin–orbit coupling, dispersion term, vibrational entropy or narrowing of the gap by vibrations.", "lab_check": {"result": "This kind missed most of the marks that were set before it was compared with measurements. Only its levels passed. The figures are HSE06's, mostly for Si, Ge and GaN, and no gate oxide or silicon nitride was checked.", "levels": "Passed in HSE06 and DD-r²SCAN, and missed in the other two. 55 of 57 were found, and missed by 0.13 eV on average (10% of the gap), and by up to 0.67. DD-r²SCAN's missed by 0.13, HISS's by 0.18 and r²SCAN's by 0.28. Differences within a host missed by 0.14 eV, which is 90% of their mean size, though those over 0.2 eV had the right sign in 93% of pairs. The only three in oxides (Ga₂O₃ and ZnO) were all about 0.4 eV too shallow (34 to 71% of their depth). HSE06's gaps of GaN and AlN are 8% too narrow, and the other hybrids' 5 to 16% too wide. Oxides' gaps may be further off.", "relaxation_energies": "Missed. 20 were too large by 0.17 eV on average (53% of the measured mean), as an offset and not a factor, and the other hybrids' were larger still. In GaN about 0.07 eV of that comes from how the measured ones are defined. Changes within a host were good to 28%, and those over 0.1 eV had the right sign in 96% of pairs. Ten phonon energies were 37% too low, largely as they leave out the ions beyond the cell.", "light": "Missed. All 16 energies were too low, by 0.45 eV on average (17%; DD-r²SCAN's missed by 12% and HISS's by 11%) and by up to 1.3 in ZnO, though changes over 0.2 eV within a host all had the right sign. Ten widths in GaN were within 11% on average, but their order was unreliable.", "cross_sections": "Missed badly. 30 of 44 got a value. The 16 that release under three times their relaxation energy were off by a median factor of 10, and by up to 10⁵. The other 14 were off by a median factor of about 6,000, and by up to 10¹⁰ or more, nearly all too low, as were all 7 at attractive centres.", "barriers": "Missed. The cross-sections' own had a value for only 11, which missed by 0.02 eV on average, or as much as their size. Of the 16 classical barriers on the curves, 8 were under 0.1 eV, and the rest were 0.12 to 2.3 eV. So a high barrier or a small cross-section here doesn't show that the real capture is slow."}, "known_error": "A random sample, of 69 levels of 25 defects, was repeated in HSE06 in a cell about twice as large, at one k-point. In gaps over 2 eV the levels moved by 0.3% of the gap on average, the relaxation energies by 1.5% of their mean and the barriers by 5% of theirs. In narrower gaps those were 1.3%, 7% and 27%, the last mostly in a few cases. Cross-sections typically moved under twofold, but at worst by over 10⁵ (in Ge). By the later, fuller set of those repeats, about one in nine distances between the minima, and one in seven Huang–Rhys factors, moved by 10% or more. Searching 26 crossings in all coordinates changed their barriers by about 20% of their mean, and lowered 5 by over 0.1 eV. In a small cell, VASP's HSE06 repeated 172 sums of the two relaxation energies to 0.3% of their mean in the wider gaps, and to 0.5% in the narrower. In one more it ended in another electronic state, and was 55% higher. A barrier that rests on an extended curve is rough. Searching 61 defects again, with three times the random moves, found a lower state at 7 of their 183 stable charges (4%).", "definitions": "Q is the mass-weighted distance along the straight line from the higher charge's minimum (x = 0) to the lower's (x = 1). A charge's relaxation energy is its energy at the other's structure above its own minimum. Its phonon energy is from the cell's curvature along Q about that minimum, and its Huang–Rhys factor counts the phonons in its relaxation. A barrier on the curves is the least classical energy at which the two states meet, with the carrier at its band's edge. Tunnelling or a crossing off the line can make a real activation energy far lower, and a repulsive centre's field adds to it. Marcus's is (released − λ)²/4λ, for the mean relaxation energy λ, where the two are within twofold. A capture is inverted if it releases more than the final charge's relaxation energy. Light's energies are vertical ones, between the level and that band's edge. They're given where they lie in the gap and both charges keep the carrier on the defect, and don't show that it glows. A width is at half height, for a Gaussian. It takes one vibration along the line for all those in the cell, and so is narrower than they would give wherever soft and stiff ones both take part. A cross-section is for direct capture by many phonons alone, into one final structure, and is the coefficient over √(3kT/m), with the density-of-states mass. It leaves out capture through excited or hydrogen-like states, other vibrations, Auger capture and light, so a real one can be far larger. The carrier is taken to be in its band, though many oxides trap holes by themselves. A host's atom between the sites, with an empty site beside it, has sometimes just swung aside by about 1 Å, with its bonds whole. A small v is a vacancy.", "notes_with_values_in_HSE06_unless_they_name_another_method": ["Some of these results are doubtful; see the notes after them."], "band_gap_eV": {"HSE06": 8.11, "DD-r²SCAN": 10.15, "HISS": 9.45, "r²SCAN": 7.15}, "level_above_valence_band_eV": {"HSE06": 0.51, "DD-r²SCAN": 1.49, "HISS": 0.95, "r²SCAN": -0.08}, "distance_between_the_minima_u½Å": {"HSE06": 2.06, "DD-r²SCAN": 2.34, "HISS": 2.3, "r²SCAN": 1.61}, "longest_move_of_an_atom_Å": {"HSE06": 0.19, "DD-r²SCAN": 0.22, "HISS": 0.22, "r²SCAN": 0.14}, "part_of_each_relaxation_energy_from_ions_beyond_the_cell_eV": 0.39, "states": [{"charge": 2, "net_spin_μB": 1, "structure_in_HSE06": "One F lies on a 4-fold site of O, with 3 Al at 1.93 to 2.17 Å and 1 La at 2.59 Å. One La lies 0.60 Å from a 6-fold site of Al, with 10 O at 2.13 to 3.02 Å and 1 F at 2.59 Å. Those two atoms are 2.59 Å apart.", "relaxation_is_a_rough_one_from_an_extended_curve_in": "r²SCAN", "relaxation_energy_eV": {"HSE06": 1.05, "DD-r²SCAN": 1.47, "HISS": 1.42, "r²SCAN": 0.64}, "phonon_energy_meV": {"HSE06": 44, "DD-r²SCAN": 46, "HISS": 46, "r²SCAN": 32}, "Huang_Rhys_factor": {"HSE06": 19.0, "DD-r²SCAN": 27.0, "HISS": 26.0, "r²SCAN": 11.0}}, {"charge": 1, "net_spin_μB": 0, "structure_in_HSE06": "One F lies on a 4-fold site of O, with 3 Al at 1.92 to 2.17 Å and 1 La at 2.57 Å. One La lies 0.59 Å from a 6-fold site of Al, with 9 O at 2.12 to 3.06 Å and 1 F at 2.57 Å. Those two atoms are 2.57 Å apart.", "relaxation_energy_eV": {"HSE06": 1.74, "DD-r²SCAN": 1.97, "HISS": 1.97, "r²SCAN": 1.16}, "phonon_energy_meV": {"HSE06": 54, "DD-r²SCAN": 53, "HISS": 54, "r²SCAN": 51}, "Huang_Rhys_factor": {"HSE06": 29.0, "DD-r²SCAN": 33.0, "HISS": 33.0, "r²SCAN": 19.0}}], "electron_capture": {"reaction": "F_O–La_Al(+2) + e⁻ → F_O–La_Al(+1)", "centre": "attractive", "energy_released_eV": {"HSE06": 7.61, "DD-r²SCAN": 8.66, "HISS": 8.49, "r²SCAN": 7.23}, "barrier_on_the_curves_eV": {"HSE06": "over 2.5", "DD-r²SCAN": "over 2.5", "HISS": "over 2.5", "r²SCAN": "over 2.5"}, "Marcus's_barrier_eV": {"HSE06": "over 2.5", "DD-r²SCAN": "over 2.5", "HISS": "over 2.5", "r²SCAN": "over 2.5"}, "emitted_light_eV": {"HSE06": 5.87, "DD-r²SCAN": 6.69, "HISS": 6.52, "r²SCAN": 6.08}, "its_width_at_0_K_eV": {"HSE06": 0.81, "DD-r²SCAN": 0.8, "HISS": 0.81, "r²SCAN": 0.74}, "absorbed_light_that_frees_the_carrier_eV": {"DD-r²SCAN": 10.12}, "doubts_on_the_cross_section": "In HSE06 the capture releases over three times its relaxation energy, where one vibration gives far too little, and other routes usually take over. An attractive centre often captures much faster through its hydrogen-like states.", "direct_multiphonon_cross_section_at_300_K_cm²": {"HSE06": "under 1e-24", "DD-r²SCAN": "under 1e-24", "HISS": "under 1e-24", "r²SCAN": "under 1e-24"}, "in_HSE06": {"coupling_eV_per_u½Å": 0.017, "coupling_taken_at": "F_O–La_Al(+2)", "Sommerfeld_factor_at_300_K": 20.0}}, "hole_capture": {"reaction": "F_O–La_Al(+1) + h⁺ → F_O–La_Al(+2)", "centre": "repulsive", "energy_released_eV": {"HSE06": 0.51, "DD-r²SCAN": 1.49, "HISS": 0.95, "r²SCAN": -0.08}, "barrier_rests_on_an_extended_curve_in": "HSE06, DD-r²SCAN and HISS", "barrier_on_the_curves_eV": {"DD-r²SCAN": 0.0, "HISS": 0.07}, "Marcus's_barrier_eV": {"HSE06": 0.14, "DD-r²SCAN": 0.01, "HISS": 0.08, "r²SCAN": 0.27}, "absorbed_light_that_frees_the_carrier_eV": {"HSE06": 2.25, "DD-r²SCAN": 3.46, "HISS": 2.93, "r²SCAN": 1.07}, "doubts_on_the_cross_section": "With the coupling at F_O–La_Al(+1) instead, HSE06 gives 2.9e-20 cm², though that coupling may be another orbital's.", "direct_multiphonon_cross_section_at_300_K_cm²": {"HSE06": 5.1e-19, "DD-r²SCAN": 2.2e-17, "HISS": 2.6e-18, "r²SCAN": 2.2e-21}, "its_range_among_the_hybrids_in_decades": 1.6, "in_HSE06": {"coupling_eV_per_u½Å": 0.036, "coupling_taken_at": "F_O–La_Al(+2)", "Sommerfeld_factor_at_300_K": 0.0013, "coefficient_at_300_K_cm³_per_s": 4.1e-12, "cross_section_cm²": {"150 K": 3.9e-20, "450 K": 2.2e-18}, "its_activation_energy_near_300_K_eV": 0.1}}, "agreement_between_methods": {"the_level_lies": {"in the gap's lower half": "HSE06, DD-r²SCAN and HISS", "outside the gap": "r²SCAN"}, "the_lower_barrier_on_the_curves_is": {"the hole's": "HSE06, DD-r²SCAN, HISS and r²SCAN"}, "the_electron's_capture_is": {"inverted": "HSE06, DD-r²SCAN, HISS and r²SCAN"}, "the_hole's_capture_is": {"not inverted": "HSE06, HISS and r²SCAN", "inverted": "DD-r²SCAN"}, "range_of_λ_among_the_hybrids_as_percent_of_its_mean": 20}, "atoms_in_HSE06": {"orbital_that_takes_the_carrier": "By Löwdin's projections at x = 0.5 and one k-point, which can make like atoms differ, it has 39% on O7 (mostly p), 31% on O3 (mostly p) and 7% on La1 (mostly d), and 10% on the half of the atoms that is furthest from the defect.", "bonds_and_near_distances_that_change_most_Å_from_+2_to_+1": ["O7–Al5 2.258 → 1.990", "O3–O7 2.09 → 2.29", "O7–Al7 1.934 → 1.800", "Al5–O6 1.810 → 1.921", "Al6–O8 1.885 → 1.977", "O5–La1 3.204 → 3.114", "Al4–O3 1.892 → 1.804"], "columns": "atom | place at x = 0, in Å from the defect's middle | move to x = 1, in Å | moments at x = 0 and 1, in μB | Bader charges likewise", "nearest_atoms": ["F1 | 0.86 0.01 0.97 | 0.02 0.01 0.02 | 0.00 0.00 | -0.93 -0.93", "La1 | -0.86 -0.01 -0.97 | 0.08 0.00 0.01 | 0.04 0.00 | 2.13 2.11", "Al1 | 1.69 -1.48 1.87 | 0.00 0.00 0.00 | 0.00 0.00 | 2.59 2.59", "Al2 | 1.77 1.51 0.04 | 0.01 0.02 0.00 | 0.00 0.00 | 2.59 2.59", "O1 | 0.20 -1.84 -1.21 | 0.02 -0.04 -0.01 | 0.00 0.00 | -1.62 -1.63", "O2 | 0.39 1.70 -1.24 | 0.02 0.04 -0.01 | 0.01 0.00 | -1.62 -1.63", "Al3 | -0.85 -0.04 2.30 | -0.01 0.00 -0.01 | 0.00 0.00 | 2.59 2.59", "O3 | -3.03 0.18 -1.28 | 0.15 -0.12 0.04 | 0.30 0.00 | -1.39 -1.62", "O4 | -1.46 -1.34 1.02 | 0.01 -0.01 0.01 | 0.00 0.00 | -1.67 -1.67", "O5 | 2.33 0.11 -1.20 | -0.01 0.00 0.00 | 0.00 0.00 | -1.71 -1.71", "O6 | -1.44 1.41 -3.29 | -0.04 0.01 0.02 | 0.00 0.00 | -1.71 -1.71", "Al4 | -3.29 -1.48 -2.13 | 0.03 0.01 0.03 | 0.01 0.00 | 2.58 2.59", "Al5 | -3.14 1.39 -2.69 | -0.11 -0.04 0.15 | 0.01 0.00 | 2.58 2.59", "O7 | -4.72 1.38 -1.08 | 0.01 0.06 -0.11 | 0.52 0.00 | -1.24 -1.72", "Al6 | -5.58 -0.10 -0.31 | 0.04 0.09 -0.07 | 0.01 0.00 | 2.59 2.59", "Al7 | -5.56 2.79 -2.11 | 0.00 -0.02 0.06 | 0.01 0.00 | 2.59 2.59", "O8 | -6.25 -1.31 0.96 | -0.01 0.03 -0.02 | 0.00 0.00 | -1.72 -1.72"]}, "curves_in_HSE06": {"columns": "x | Q in u½Å | the cell's energy in eV above its own minimum, of F_O–La_Al(+2) | of F_O–La_Al(+1). Brackets mark a point that the curve leaves out, as one charge's electrons are changing their state there or before it, and a dash one that wasn't obtained.", "points": ["-1.55 | -3.20 | 2.602 | 7.966", "-1.15 | -2.36 | 1.404 | 5.771", "-0.76 | -1.57 | 0.607 | 3.968", "-0.39 | -0.80 | 0.155 | 2.525", "0.00 | 0.00 | 0.000 | 1.344", "0.25 | 0.51 | 0.059 | 0.771", "0.50 | 1.03 | 0.222 | 0.350", "0.75 | 1.54 | 0.445 | 0.089", "1.00 | 2.06 | (0.654) | 0.000", "1.31 | 2.71 | (0.812) | 0.150", "1.63 | 3.35 | – | 0.614", "1.93 | 3.98 | – | 1.417", "2.24 | 4.62 | – | 2.621"]}, "host_crystal": {"primitive_cell_Å": ["-4.7596 0.0000 0.0000", "2.3798 -4.1219 0.0000", "-2.3798 1.3740 4.3321"], "supercell_matrix": [[-2, -3, -1], [0, 2, -1], [3, 0, -1]], "nearest_image_Å": 12.7, "means_over_directions_in_r²SCAN": {"optical_permittivity": 3.1, "static_permittivity": 10.1, "mean_longitudinal_optical_phonon_meV": 108}, "masses_of_one_band_and_valley_in_HSE06": {"electron": {"density_of_states": 0.38, "harmonic_mean": 0.38}, "hole": {"density_of_states": 2.1, "harmonic_mean": 0.9}}}, "notes_on_the_results": {"notes_with_values_in_HSE06_unless_they_name_another_method": ["The search for starts, in HSE06 or r²SCAN, met a state well under its own lowest F_O–La_Al(+2), at this charge or another, in which the host had rearranged further or another defect had formed. That state wasn't taken as a start.", "In HSE06, DD-r²SCAN and HISS the carrier changes its orbital on the defect between the minima. The curves keep to one orbital, so barriers beyond that change are less sure.", "In r²SCAN the level lies outside the gap, so one of the two charges would give up its carrier to a band."]}, "run_times": ["HSE06 relaxation and search for lower electronic states in our DFT code, 3 runs (190 atoms): 18 to 26 s each on one H100.", "HSE06 in our DFT code: both charges' relaxations, the points of both curves, and the searches for lower electronic states (190 atoms): 190 s on one H100.", "HSE06 relaxation of the perfect supercell, and band edges in the primitive cell, in our DFT code (190 atoms): 22 s on one H200.", "HSE06 electron–phonon couplings with the band edges in our DFT code (190 atoms): 122 s on one H100.", "DD-r²SCAN in our DFT code: both charges' relaxations, the points of both curves, and the searches for lower electronic states (190 atoms): 288 s on one H100.", "DD-r²SCAN relaxation of the perfect supercell, and band edges in the primitive cell, in our DFT code (190 atoms): 15 s on one H100.", "HISS in our DFT code: both charges' relaxations, the points of both curves, and the searches for lower electronic states (190 atoms): 227 s on one H100.", "HISS relaxation of the perfect supercell, and band edges in the primitive cell, in our DFT code (190 atoms): 28 s on one H200.", "r²SCAN in our DFT code: both charges' relaxations, the points of both curves, and the searches for lower electronic states (190 atoms): 605 s on 32 vCPUs (Intel Xeon 6975P-C).", "r²SCAN relaxation of the perfect supercell, and band edges in the primitive cell, in our DFT code (190 atoms): 20 s on 32 vCPUs (Intel Xeon)."]}